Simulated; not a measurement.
{"formula": "Ti3S4", "space_group": "C2/m", "property": "band gap", "method": {"name": "HSE06, without phonons or spin–orbit coupling", "program": "dft", "known_error": "In our tests HSE06 and r²SCAN disagreed on which magnets are half-metals, as on Co₂MnSi and Co₂FeSi, and we have no test of one spin's gap against measurement."}, "notes": ["HSE06 exaggerates a metal's splitting of the spins, and can make a half-metal of one that really has no such gap, or no moments.", "The calculation keeps the crystal's symmetry, so it could miss a gap that needs orbitals or charges to order, or atoms to pair.", "The remaining notes are on the crystal's structure and ground state.", "Without a U, r²SCAN can turn an insulating sulfide or selenide with moments into a metal, as r²SCAN did GaV₄S₈ in our tests, though most such metals had no gap in HSE06 either.", "r²SCAN can give a metal moments that are too large, or that the real one lacks, and can choose the wrong order."], "caution": "The crystal's structure or ground state is in some doubt; see the notes after the results.", "values": {"band_gap_eV": 0.0, "gap_of_one_spin_eV": 0.77, "sizes_of_the_largest_moments_within_atomic_spheres_μB": {"Ti": 1.04}}, "structure": {"cell": {"a": 13.25, "b": 3.378, "c": 6.015, "beta": 116.56}, "sites": [["Ti", "2a", 0, 0, 0], ["Ti", "4i", 0.2548, 0, 0.2778], ["S", "4i", 0.1208, 0, 0.4502], ["S", "4i", 0.3691, 0, 0.0335]], "relaxed_in": "r²SCAN", "starting_structure": "a calculated one from the Alexandria database"}, "ground_state": {"method": "r²SCAN", "program": "dft", "energy_above_hull_meV_per_atom": 35, "band_gap_eV": 0.0, "magnetic_order": "ferromagnetic", "kind_of_order_is_decided_in_this_method": false}, "notes_on_the_results": {"notes": ["It is a half-metal in HSE06: the minority spin has a gap of 0.77 eV, with the Fermi level about 0.4 eV above the gap's lower edge.", "In r²SCAN it isn't a half-metal.", "HSE06's run for the gap ends with other moments than the ground state's: the net moment per formula unit goes from 1.21 to 0.00 μB, the moment on one Ti goes from 0.10 to 0.52 μB and some moments are opposed to the others.", "The remaining notes are on the crystal's structure and ground state.", "The crystal lies 35 meV per atom above another structure of this formula, one built by analogy with a form of Ti₃Se₄, in space group P6_3/m.", "The magnetic order is undecided, since the lowest states are too close to rank with confidence."]}, "run_times": {"this_property": ["HSE06 single point with band energies, 2 runs (7 atoms, 135 k-points, bands at 13 k-points, spin-polarised): 10 to 12 min each on 16 vCPUs (AMD EPYC).", "PBEsol+U single point, 2 runs (7 atoms, 36 k-points, spin-polarised): 6 to 7 s each on 4 vCPUs (AMD EPYC).", "PBEsol+U search for the lowest filling of the orbitals (7 atoms, 36 k-points, spin-polarised, light settings): 94 s on 4 vCPUs (AMD EPYC).", "Together these used 6.0 vCPU-hours."]}}